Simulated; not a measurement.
{"formula": "YZrTi", "space_group": "Pmmn", "property": "magnetic ground state among collinear orders", "method": {"name": "r²SCAN", "program": "dft", "known_error": "On metals with no moment on V to Ni or in an f shell in our tests, it told rightly whether a magnet has a net moment or is an antiferromagnet in 4 of 7, gave moments to 7 of 18 that have no magnetic order, and made weak magnets' moments several times too large. Its competing phases and elements may have used any of our builds. Put on one zero, their energies agreed within 0.13 meV per atom in nine of ten, but about one magnetic run in fifty ended in another state."}, "notes": ["The moments are spins alone, and a site's is that within a sphere whose radius is about 0.4 of its atom's shortest bond."], "caution": "Some of these results are doubtful; see the notes after them.", "values": {"magnetic_order": "antiferromagnetic", "kind_of_order_is_decided_in_this_method": true, "net_moment_μB_per_formula_unit": 0.0, "site_moments_μB": {"Y": [0.04, -0.04], "Zr": [0.17, -0.17], "Ti": [0.56, -0.56]}, "list_of_orders": [{"order": "the ground state's order (spins opposed in half of the Ti–Ti pairs at 3.11 Å)", "energy_meV_per_magnetic_atom": -17.5}, {"order": "no moments", "energy_meV_per_magnetic_atom": 0}]}, "structure": {"origin_choice": 2, "cell": {"a": 3.229, "b": 5.056, "c": 8.863}, "sites": [["Y", "2a", 0.25, 0.25, 0.118], ["Zr", "2a", 0.25, 0.25, 0.7283], ["Ti", "2b", 0.25, 0.75, 0.5487]], "relaxed_in": "r²SCAN", "starting_structure": "a calculated one from the Alexandria database"}, "ground_state": {"method": "r²SCAN", "program": "dft", "energy_above_hull_meV_per_atom": 137}, "notes_on_the_results": {"notes": ["By their coarse meshes of k-points, the list's energies can be several meV off.", "Spins are opposed in half of the Ti–Ti pairs at 3.12 Å and in all at 3.23 Å. The spins form (100) layers 1.6 Å apart, two up and two down. Only some starts reach its moments, and DFT often gives such a metal moments that the real one lacks, so this one's may not be real.", "This is the lowest state found from ten collinear starts. The list's distances and energies, per Ti, are from rougher runs with fewer k-points, on the structure relaxed from parallel spins. With the two compared states relaxed and with the full k-points, this state lies 19.1 meV per Ti below the state without moments.", "In its magnetic order, a distortion shifts atoms by up to 0.02 Å, which is averaged out in the structure that is given."]}}